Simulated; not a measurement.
{"formula": "Cs2GeTe4", "space_group": "Pnma", "property": "orbital make-up of the electronic states", "method": {"name": "r²SCAN+rVV10, with Löwdin's projections of the states", "program": "our DFT code", "known_error": "In our tests on 61 crystals, our DFT code and VASP agreed within 0.05 eV on a centre and 1 point on a share nine times in ten, but another choice of orbitals often changes a share by 10 to 60% of itself, and typically moves a centre by 0.1 eV, or by 0.3 for an early metal's d and 0.7 for a metal's p."}, "notes": ["Our DFT code projects the states on free atoms' orbitals, made orthogonal by Löwdin's method, and our own script averages over energy, so counts and shares are approximate.", "A shell's centre is the mean energy of the middle 80% of its filled states, over all its element's atoms, and its marks are the means around their 10% and 90% points. Its count includes its share of the bonds, so a formally empty shell has one too.", "Energies are from the valence-band top, and states are counted down to −17 eV. A shell may have gaps between its marks, so its centre is a mean and needn't be a level. Weight in a distant band can pull a mark far out, and the centre too.", "The shares of the highest filled and the lowest empty state are means over any states that are degenerate with them. Those within 0.3 eV can differ, since a flatter band nearby can outweigh that state.", "The rest of the states lies in shells that aren't named, such as most elements' outer s, or in no orbital, as between the atoms. Most metals' empty p shells aren't projected on, so their neighbours' counts and shares take in part of that weight.", "The empty d shell of Cs isn't projected on, so the other atoms' shares take in part of that weight.", "These states are calculated without spin–orbit coupling, which would split Cs 5p and Te 5p.", "The remaining notes are on the crystal's structure and ground state.", "Without spin–orbit coupling, a narrow gap in r²SCAN+rVV10 of a compound of Sb, Te, Hg or Tl can be too wide as well as too narrow."], "caution": "The crystal's structure or ground state is in some doubt; see the notes after the results.", "structure": {"cell": {"a": 12.548, "b": 11.559, "c": 7.642}, "sites": [["Cs", "8d", 0.1447, 0.0573, 0.0965], ["Ge", "4c", 0.4381, 0.25, 0.9931], ["Te", "4c", 0.2891, 0.25, 0.7582], ["Te", "4c", 0.3817, 0.25, 0.3162], ["Te", "8d", 0.0696, 0.0767, 0.5861]], "relaxed_in": "r²SCAN+rVV10", "starting_structure": "a calculated one from the Materials Project"}, "values": {"filled_shells": {"Cs 5p": {"electrons_per_atom": 6.0, "centre_eV": -8.38, "lower_mark_eV": -8.6, "upper_mark_eV": -8.2}, "Ge 4s": {"electrons_per_atom": 1.4, "centre_eV": -8.82, "lower_mark_eV": -12.4, "upper_mark_eV": -5.6}, "Ge 4p": {"electrons_per_atom": 2.5, "centre_eV": null, "lower_mark_eV": null, "upper_mark_eV": -1.7}, "Te 5s": {"electrons_per_atom": 1.8, "centre_eV": -10.33, "lower_mark_eV": -12.4, "upper_mark_eV": -6.2}, "Te 5p": {"electrons_per_atom": 4.5, "centre_eV": -1.73, "lower_mark_eV": -4.8, "upper_mark_eV": -0.4}}, "shares_within_0.3_eV_of_the_valence_band_top_percent": {"Te 5p": 92, "Ge 4p": 2, "Te 5s": 1, "Ge 4s": 1, "the rest": 4}, "shares_within_0.3_eV_of_the_conduction_band_bottom_percent": {"Te 5p": 73, "Ge 4s": 13, "Ge 4p": 5, "Te 5s": 3, "the rest": 5}, "shares_of_the_highest_filled_state_percent": {"Te 5p": 91, "Ge 4p": 2, "Te 5s": 2, "Ge 4s": 2, "the rest": 3}, "shares_of_the_lowest_empty_state_percent": {"Te 5p": 72, "Ge 4s": 14, "Ge 4p": 5, "Te 5s": 4, "the rest": 5}}, "ground_state": {"method": "r²SCAN+rVV10", "program": "our DFT code", "energy_above_hull_meV_per_atom": 0, "magnetic_order": "none"}, "notes_on_the_results": {"notes": ["Part of Ge 4p lies far down, among the s bands, which pull its lower mark down to −10.5 eV, and can pull its centre too, which comes out at −4.28 eV, so neither is given as a value.", "The highest energy at which Cs 5p holds most of the states is −8.15 eV, and the next band begins 0.80 eV above that.", "The remaining notes are on the crystal's structure and ground state.", "Learned potentials relaxed some other structures of this formula and put them higher, and DFT didn't calculate them, so one may still be lower."]}, "run_times": {"this_property": ["Our DFT code, r²SCAN+rVV10 single point with density of states (28 atoms, 36 k-points, 200-point k-mesh for the density of states): 2.1 min on 16 vCPUs (AMD EPYC)."]}}